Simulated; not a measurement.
{"formula": "KNaMoS4", "space_group": "P2_1/m", "property": "Bader charges", "method": {"name": "r²SCAN+rVV10, with Bader's analysis of the density", "program": "our DFT code", "known_error": "In our tests on over 100 crystals, our DFT code's and VASP's mean charges of an element differed by 0.01 e in the median, and by about 0.3 e at most, in perchlorates, where our DFT code's match a calculation with all the electrons."}, "notes": ["Sites are numbered by element in the order of the structure's list, and are given only where an element's atoms differ by 0.05 e or more.", "A Bader charge is not an oxidation state: in a salt it's usually smaller, and in an alloy it also counts how the atoms share the space.", "Our own script averages the atoms' charges, and gives any maximum of the density on a bond between two like atoms of a non-metal or metalloid to those atoms.", "The remaining notes are on the crystal's structure and ground state.", "The gap in r²SCAN+rVV10 is typically 20 to 30% too narrow, by our tests."], "values": {"mean_charges_e": {"K": 0.85, "Na": 0.88, "Mo": 1.61, "S": -0.84}, "charges_of_unlike_sites_e": {"S1": -0.81, "S2": -0.87, "S3": -0.83}, "mean_basin_volumes_Å3": {"K": 21.2, "Na": 9.7, "Mo": 14.2, "S": 34.3}}, "structure": {"cell": {"a": 6.575, "b": 6.805, "c": 8.565, "beta": 108}, "sites": [["K", "2e", 0.2241, 0.25, 0.4297], ["Na", "2e", 0.2705, 0.25, 0.9516], ["Mo", "2e", 0.7088, 0.25, 0.8115], ["S", "2e", 0.8992, 0.25, 0.069], ["S", "2e", 0.9091, 0.25, 0.6481], ["S", "4f", 0.5044, 0.0054, 0.2383]], "relaxed_in": "r²SCAN+rVV10", "starting_structure": "a calculated one from the Alexandria database"}, "ground_state": {"method": "r²SCAN+rVV10", "program": "our DFT code", "energy_above_hull_meV_per_atom": 30, "magnetic_order": "none"}, "run_times": {"this_property": ["Our DFT code, r²SCAN+rVV10 single point with Bader charges (14 atoms, 120 k-points): 16 s on 16 vCPUs (Intel Xeon)."]}}